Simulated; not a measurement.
{"material": "amorphous Al₆₀Si₄₀ oxynitride with 27% N", "family": "silicate glasses and oxynitrides", "design": {"base": "Si", "second": "Al", "second_percent": 60, "third": null, "third_percent": 0, "fourth": null, "fourth_percent": 0, "nitrogen": 27}, "nominal_atomic_percent": {"Al": 24.02, "N": 16.19, "O": 43.77, "Si": 16.01}, "method": "One cell of this glass, which learned potentials quenched from the melt and DFT then relaxed. One cell's values scatter about the glass's. Springs kept the hot anions from pairing. So fast a quench leaves more disorder than a real glass has, and the composition may really crystallise or unmix. VASP then calculated the cells in r²SCAN+rVV10 at one k-point, without spin. A cell counts as relaxed if no force is over 0.15 eV/Å. A learned potential proposes how the ions follow a strain or a field, and directions in which it slides are pinned. That can leave one cell's modulus a fifth too high. The moduli are Voigt's averages, an upper bound. Neighbours are counted within 1.32 times the cation's usual distance to its three nearest anions, and their means are over the cations. The mean bond length averages each kind of bond's median. The formation energy is from the elements' crystals and molecules, whose runs had their own cutoff and k-meshes, with no correction. The electrons' responses are plain r²SCAN's. The spectrum is of independent electrons on a finer mesh, with the empty bands raised by HSE06's shift. Tauc's line is fitted where α is 30,000 to 200,000 per cm, and no gap is given where it ends well below the cells' lowest transitions. The index is at 633 nm, from ε∞ in a finite field, with that spectrum's dispersion.", "check_against_measurements": {"summary": "Against measurements on dense films and bulk glasses of oxides and oxynitrides, this method's mean error, and its root-mean-square error in a change, were: density 1% low and 5% (45 cases); Young's modulus 18% low and 21% (29 cases); index 1% high and 3% (34 cases); dielectric constant κ 3% low and 37% (76 cases); Tauc gap 13% low and 23% (31 cases, and 1 with no value). Over amorphous materials of all sorts, they were 1% high and 2% for 50 bond lengths, and 1% high and 13% for 53 coordination numbers. No formation energy or thermal conductivity was compared.", "properties": {"density": {"bar": "met", "least_change_taken_as_resolved": "12%"}, "Young's modulus": {"bar": "missed, with an error in a change of 21% (23% among films), against a bar of 11% and 64% for predicting no change", "least_change_taken_as_resolved": "26%"}, "refractive index": {"bar": "missed, with an error in a change of 4.1% among films, against a bar of 3.5% and 19% for predicting no change", "least_change_taken_as_resolved": "7%"}, "dielectric constant κ": {"bar": "missed, with an error in a change of 37% (45% among films), against a bar of 15% and 90% for predicting no change", "least_change_taken_as_resolved": "57%"}, "Tauc gap": {"bar": "missed, with an error in a change of 23%, against a bar of 9% and 39% for predicting no change", "least_change_taken_as_resolved": "26%"}, "mean bond length": {"bar": "missed, with an error in a change of 2.7% among films, against a bar of 2% and 22% for predicting no change", "least_change_taken_as_resolved": "4%"}, "mean coordination number": {"bar": "missed, with an error in a change of 13% (15% among films), against a bar of 10% and 69% for predicting no change", "least_change_taken_as_resolved": "17%"}}}, "atoms_in_the_cell": {"Al": 24, "N": 16, "O": 44, "Si": 16}, "density_g_per_cm3": 3.01, "youngs_modulus_gpa": 168.71, "mean_coordination": 4.325, "mean_bond_length_angstrom": 1.773, "formation_energy_ev_per_atom": -2.545, "static_dielectric_constant": 7.787, "refractive_index": 1.751, "tauc_gap_ev": 5.133, "bulk_modulus_gpa": 123.003, "shear_modulus_gpa": 66.348, "electronic_dielectric_constant": 3.01, "hse06_gap_between_levels_at_gamma_ev": 4.398, "failures": [], "structure_from_the_learned_potential": {"cubic_cell_side_angstrom": 10.394, "positions_angstrom": {"Al": [[6.836, 8.841, 1.73], [9.091, 3.876, 2.218], [8.076, 5.792, 4.24], [2.13, 9.605, 2.327], [1.584, 6.777, 3.44], [5.323, 7.502, 4.032], [6.865, 7.314, 9.445], [2.018, 1.585, 8.675], [7.977, 9.741, 7.501], [9.506, 7.045, 9.035], [4.227, 4.622, 2.729], [6.362, 5.798, 1.419], [0.372, 4.01, 9.956], [0.497, 10.347, 4.824], [9.28, 9.903, 2.062], [4.853, 0.267, 3.307], [5.231, 4.518, 5.8], [2.479, 5.666, 8.859], [5.055, 9.743, 8.459], [1.612, 4.919, 1.676], [4.316, 3.32, 0.302], [7.976, 4.02, 9.352], [7.041, 1.687, 1.379], [6.138, 2.1, 7.833]], "N": [[6.758, 5.448, 9.629], [10.117, 1.629, 4.741], [4.523, 1.046, 4.924], [8.242, 2.458, 10.347], [0.376, 6.418, 2.202], [2.252, 10.008, 5.343], [9.506, 4.993, 8.993], [8.037, 5.489, 2.297], [7.446, 2.242, 5.151], [8.462, 8.264, 2.578], [9.589, 3.87, 6.365], [4.25, 7.681, 5.584], [3.528, 0.311, 2.066], [1.519, 4.502, 7.746], [5.934, 9.121, 3.343], [2.575, 2.065, 6.962]], "O": [[9.044, 0.505, 8.325], [5.368, 1.769, 0.651], [1.508, 7.277, 5.251], [4.592, 9.859, 10.091], [5.474, 2.867, 6.391], [0.412, 8.124, 9.154], [0.195, 3.776, 1.317], [10.162, 6.593, 7.206], [2.637, 5.452, 3.131], [7.508, 9.383, 5.835], [9.488, 6.641, 4.793], [5.106, 3.775, 4.136], [8.799, 7.094, 0.262], [3.075, 7.031, 7.97], [1.708, 8.908, 0.831], [10.022, 0.051, 0.325], [0.4, 2.296, 9.34], [6.463, 0.369, 8.051], [5.191, 6.204, 2.862], [6.069, 1.586, 3.064], [3.98, 5.045, 9.571], [1.61, 10.354, 8.932], [3.925, 10.262, 7.341], [1.538, 3.692, 5.048], [8.088, 8.118, 8.426], [0.492, 9.95, 3.024], [3.095, 3.771, 1.536], [3.211, 1.865, 10.008], [7.55, 3.221, 7.757], [7.01, 7.229, 4.578], [5.374, 5.68, 7.331], [5.359, 3.236, 8.961], [8.394, 10.358, 3.723], [5.496, 8.011, 8.229], [8.446, 2.219, 2.554], [10.117, 9.066, 5.856], [5.485, 4.266, 1.352], [7.147, 4.833, 5.545], [3.548, 4.698, 6.098], [7.564, 10.36, 1.209], [1.558, 5.301, 10.289], [2.725, 8.233, 3.41], [6.221, 7.563, 0.694], [9.539, 4.14, 3.894]], "Si": [[5.708, 2.239, 4.642], [10.293, 4.905, 7.484], [3.345, 0.737, 6.111], [2.376, 3.685, 6.463], [2.777, 8.435, 5.098], [10.325, 7.487, 5.819], [0.009, 3.274, 4.969], [4.079, 0.72, 0.545], [9.175, 6.827, 1.848], [8.55, 1.544, 4.092], [9.397, 1.324, 9.671], [7.938, 3.515, 6.185], [5.404, 4.879, 8.831], [0.898, 9.392, 9.957], [4.466, 7.159, 7.204], [7.509, 8.89, 4.261]]}}, "structure_relaxed_by_dft": {"cubic_cell_side_angstrom": 10.376, "positions_angstrom": {"Al": [[6.814, 8.83, 1.722], [9.081, 3.877, 2.223], [8.073, 5.758, 4.233], [2.132, 9.587, 2.325], [1.58, 6.764, 3.439], [5.305, 7.482, 4.012], [6.872, 7.308, 9.439], [2.011, 1.59, 8.652], [7.964, 9.717, 7.475], [9.497, 7.033, 9.018], [4.22, 4.603, 2.716], [6.344, 5.784, 1.407], [0.372, 3.995, 9.949], [0.489, 10.329, 4.817], [9.267, 9.883, 2.054], [4.847, 0.268, 3.307], [5.23, 4.517, 5.789], [2.463, 5.682, 8.85], [5.049, 9.724, 8.455], [1.614, 4.914, 1.677], [4.306, 3.304, 0.297], [7.956, 4.008, 9.347], [7.027, 1.682, 1.377], [6.119, 2.089, 7.826]], "N": [[6.748, 5.443, 9.613], [10.109, 1.633, 4.721], [4.514, 1.046, 4.918], [8.221, 2.436, 10.322], [0.375, 6.409, 2.196], [2.244, 9.996, 5.344], [9.486, 4.986, 8.989], [8.025, 5.476, 2.284], [7.437, 2.23, 5.143], [8.441, 8.25, 2.581], [9.572, 3.849, 6.37], [4.25, 7.674, 5.577], [3.514, 0.33, 2.081], [1.518, 4.512, 7.733], [5.922, 9.105, 3.338], [2.572, 2.077, 6.946]], "O": [[9.036, 0.5, 8.289], [5.358, 1.761, 0.654], [1.502, 7.268, 5.25], [4.589, 9.835, 10.089], [5.472, 2.864, 6.379], [0.444, 8.082, 9.139], [0.199, 3.764, 1.327], [10.125, 6.584, 7.199], [2.637, 5.445, 3.125], [7.495, 9.35, 5.817], [9.472, 6.635, 4.781], [5.104, 3.77, 4.124], [8.779, 7.096, 0.255], [3.07, 7.041, 7.959], [1.739, 8.915, 0.811], [10.005, 0.036, 0.311], [0.396, 2.29, 9.321], [6.458, 0.365, 8.037], [5.174, 6.187, 2.841], [6.07, 1.58, 3.062], [3.961, 5.038, 9.549], [1.596, 10.339, 8.88], [3.922, 10.259, 7.342], [1.529, 3.713, 5.036], [8.085, 8.111, 8.408], [0.494, 9.919, 3.017], [3.085, 3.753, 1.533], [3.2, 1.857, 9.987], [7.531, 3.217, 7.755], [6.996, 7.197, 4.55], [5.367, 5.671, 7.32], [5.341, 3.227, 8.953], [8.384, 10.339, 3.713], [5.494, 7.996, 8.227], [8.437, 2.221, 2.541], [10.093, 9.058, 5.859], [5.479, 4.247, 1.342], [7.137, 4.825, 5.541], [3.548, 4.709, 6.081], [7.555, 10.342, 1.203], [1.552, 5.29, 10.277], [2.727, 8.217, 3.412], [6.211, 7.545, 0.697], [9.486, 4.139, 3.911]], "Si": [[5.702, 2.234, 4.638], [10.272, 4.898, 7.48], [3.338, 0.744, 6.105], [2.372, 3.699, 6.451], [2.776, 8.426, 5.103], [10.3, 7.477, 5.816], [0.006, 3.273, 4.968], [4.065, 0.717, 0.555], [9.155, 6.818, 1.845], [8.539, 1.541, 4.076], [9.376, 1.314, 9.644], [7.921, 3.502, 6.182], [5.39, 4.875, 8.821], [0.909, 9.374, 9.921], [4.464, 7.156, 7.195], [7.502, 8.858, 4.239]]}}, "run_times": ["melt and quench on the learned potential PET-MAD-S 1.6 (with VASP's single points, to correct its pressure), 6 runs (100 to 102 atoms): 6,114 to 7,107 s each on 4 vCPUs (AMD EPYC).", "r²SCAN+rVV10 relaxation in VASP, 6 runs (100 to 102 atoms): 169 to 303 s each on 16 vCPUs (AMD EPYC, Intel Xeon).", "r²SCAN response to a field in VASP, 4 runs (100 to 102 atoms): 515 to 1,081 s each on 16 vCPUs (AMD EPYC).", "r²SCAN+rVV10 force constants in VASP, 4 runs (100 to 102 atoms): 372 to 597 s each on 16 vCPUs (AMD EPYC).", "r²SCAN+rVV10 elastic constants in VASP, 6 runs (100 to 102 atoms): 577 to 859 s each on 16 vCPUs (AMD EPYC, Intel Xeon).", "HSE06 levels in VASP, 4 runs (100 to 102 atoms): 73 to 112 s each on 16 vCPUs (AMD EPYC, Intel Xeon).", "r²SCAN optical spectrum in VASP, 4 runs (100 to 102 atoms): 487 to 700 s each on 16 vCPUs (AMD EPYC)."]}